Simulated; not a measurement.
{"formula": "Gd2V2O7", "space_group": "C2", "property": "surface energy and band edges", "of": {"face": "(1 1 -1)", "terminations": ["GdO, with VO at 0.56 Å beneath it as cut", "O, with GdO at 0.78 Å, VO at 1.31 Å and O at 1.50 Å beneath it as cut"]}, "method": {"name": "r²SCAN+U (U = 1 eV on V) on a slab", "program": "dft"}, "notes": ["The cut breaks 9.9 Gd–O (2.30 to 2.34 Å) and 2.5 V–O (1.78 Å) bonds per nm², for the two new faces together.", "The slab's two sides differ, so its energy and stress are their means, and any pair of numbers is in the order of the terminations.", "With a U, the d or f electrons at a face may have several states, and no other was sought.", "The slab is bare and stoichiometric. A learned potential (PET-OMat, with Tb for Gd) chose its cut.", "The remaining notes are on the crystal's structure and ground state.", "The crystal's structure is within 0.1 Å of space group C2/m.", "In our tests on oxides, the gap in r²SCAN with a U missed measured ones by 0.5 eV on average, and was about as often too wide as too narrow.", "r²SCAN+U can choose the wrong magnetic order, or give one to a crystal that really has none.", "With a U, an order of the d orbitals can distort a crystal far more than it really does."], "caution": "Some of these results are doubtful; see the notes after them.", "values": {"mean_surface_energy_J_per_m2": null, "ionisation_energy_eV": null, "electron_affinity_eV": null}, "structure": {"cell": {"a": 6.91, "b": 9.417, "c": 5.131, "beta": 101.19}, "sites": [["Gd", "2a", 0, 0, 0], ["Gd", "2a", 0, 0.3843, 0], ["V", "4c", 0.236, 0.6909, 0.4077], ["O", "2b", 0, 0.6897, 0.5], ["O", "4c", 0.0931, 0.1941, 0.2782], ["O", "4c", 0.2339, 0.5359, 0.2084], ["O", "4c", 0.236, 0.8526, 0.2179]], "relaxed_in": "r²SCAN+U (U = 1 eV on V)", "starting_structure": "a calculated one from the Alexandria database", "slab": {"atoms": 55, "thickness_A": 20.2, "surface_cell": {"a": 5.84, "b": 7.32, "gamma": 108.7}}}, "ground_state": {"method": "r²SCAN+U", "program": "dft", "energy_above_hull_meV_per_atom": 114, "magnetic_order": "ferrimagnetic", "kind_of_order_is_decided_in_this_method": false}, "notes_on_the_results": {"notes": ["Those differ slightly, which adds to the error of any difference between the runs, and can by itself fail a check.", "As cut, the slab has an electric field inside, from a polar cut or from charge that passes between its sides, and it wasn't relaxed. Another termination of this face needn't have one. Such a field tilts a slab's levels, and makes its energy depend on its thickness. So its figures are unreliable, and none is given as a value.", "The remaining notes are on the crystal's structure and ground state.", "The crystal's relaxation began in space group C2/m with 11 atoms in the primitive cell, and didn't keep that symmetry.", "Another structure of this formula, one from the Materials Project in space group Fd-3m, lies 53 meV per atom below the crystal.", "The magnetic order is undecided, since the lowest states are too close to rank with confidence.", "The gap depends on the order: in r²SCAN+U and on the same k-points, another state, with opposed spins and no net moment, has a gap that is 0.16 eV wider."], "on_the_method": {"known_error": "None applies, since it gives no value."}}, "run_times": {"this_property": ["The learned potential PET-OMat, first guess at the structure, which DFT may not use (11 atoms): 9 s on 4 vCPUs (AMD EPYC).", "The learned potential PET-OMat, screening and relaxations of candidate slabs, 5 runs (at most 96 atoms): from 1.8 min (1 face) to 7.7 min (14 faces) on 16 vCPUs, summing to 17 min.", "r²SCAN+U single point (44 atoms, 25 k-points, spin-polarised, cell with vacuum): 11 min on 32 vCPUs (Intel Xeon).", "r²SCAN+U single point, 26 runs (spin-polarised): from 13 s (11 atoms, 175 k-points) to 15 min (110 atoms, 15 k-points, cell with vacuum) on 16 vCPUs (AMD EPYC), summing to 95 min.", "r²SCAN+U relaxation in a fixed cell, 11 runs (spin-polarised): from 61 s (11 atoms, 176 k-points, 10 steps) to 24 min (88 atoms, 8 k-points, cell with vacuum, 9 steps) on 16 vCPUs (AMD EPYC), summing to 70 min.", "r²SCAN+U single point with band energies (44 atoms, 25 k-points, bands at 38 k-points, spin-polarised, cell with vacuum): 9.1 min on 16 vCPUs (Intel Xeon).", "r²SCAN+U single point with band energies, 2 runs (11 atoms, bands at 1 k-point, spin-polarised): 20 s (48 k-points) and 41 s (135 k-points) on 4 vCPUs (AMD EPYC).", "HSE06 single point with band energies (11 atoms, 48 k-points, bands at 6 k-points, spin-polarised): 30 s on 16 vCPUs (AMD EPYC).", "HSE06 single point (33 atoms, 9 k-points, spin-polarised, cell with vacuum): 46 min on 16 vCPUs (AMD EPYC).", "Together these used 69 vCPU-hours.", "These runs were for 9 cuts of its faces together."]}}